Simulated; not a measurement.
{"formula": "SrTiO3", "space_group": "Pm-3m", "property": "point defect", "of": {"defect": "O vacancy"}, "method": {"name": "DD-RSH-CAM supercell at one k-point, with the atoms relaxed from where r²SCAN left them after a search in PBEsol, and corrected for its size, with r²SCAN's changes of energy in a larger supercell of 130 atoms", "program": "VASP 6.6.1, with our DFT code for the band gap and the permittivities, and pydefect 0.10.1 for the correction", "known_error": "Seven anion vacancies' levels were 0.2 eV from measured ones on average; those tests had no larger supercell and no relaxation in the hybrid."}, "notes": ["A shallow level's depth isn't the hybrid's own, since the model takes its mass and permittivity from the study in r²SCAN.", "The remaining notes are on the crystal's structure and ground state.", "The gap in r²SCAN is typically 20 to 30% too narrow, by our tests."], "caution": "Some of these results are doubtful; see the notes after them.", "values": {"host_band_gap_eV": 4.26, "stable_charges": [2, 1, 0], "further_charges_may_be_stable": true, "transition_levels": [{"charges": "+2/+1", "above_valence_band_eV": 4.26, "below_conduction_band_eV": 0.0, "kind": "shallow donor"}, {"charges": "+1/0", "above_valence_band_eV": 4.26, "below_conduction_band_eV": 0.0, "kind": "shallow donor"}]}, "structure": {"cell": {"a": 3.907}, "sites": [["Sr", "1a", 0, 0, 0], ["Ti", "1b", 0.5, 0.5, 0.5], ["O", "3c", 0, 0.5, 0.5]], "relaxed_in": "r²SCAN", "starting_structure": "a measured one from the Crystallography Open Database"}, "ground_state": {"method": "r²SCAN", "program": "our DFT code", "energy_above_hull_meV_per_atom": 0, "magnetic_order": "none"}, "notes_on_the_results": {"notes": ["The perfect crystal gains by a distortion that a defect or a carrier set off in another calculation, so it is probably unstable at 0 K, and these numbers are for the undistorted form.", "Charges from +2 to 0 were calculated, in a supercell of 60 atoms whose images lie 9.6 Å apart. There, at one mean-value k-point, away from Γ, VASP relaxed six defect structures with PBEsol, and then, with r²SCAN, the best at each charge that the defect held. A relaxation stops, often at its first step in the second functional, once it is predicted to gain under 4 meV more in the first or 8 meV in the second, and that gain is counted. One that runs out of steps may have up to 50 meV left. The size correction (after Kumagai and Oba) uses a static permittivity taken as over 200. In our DFT code's perturbation theory with r²SCAN a polar vibration is imaginary, at 87i cm⁻¹, so the crystal has no static permittivity of its own, and that vibration is taken as real and very soft.", "VASP then relaxed the perfect cell and two of the defect's structures in DD-RSH-CAM, on the same lattice. The perfect cell's atoms hardly moved. The valence-band top is the perfect cell's highest level, moved by r²SCAN's step from its k-point to the true top, and the gap of 4.3 eV is DD-RSH-CAM's by our DFT code. DD-RSH-CAM's share of exact exchange falls from 100% at short range to 18% at long range, which is the inverse of the crystal's electronic permittivity, and is half way between at 0.3 Å. Where a band edge is made of d levels whose shell isn't full, DD-RSH-CAM's gap can be far too wide: by 1 to 3 eV in the monoxides from MnO to NiO (Liu et al., 2020, J. Phys.: Condens. Matter 32, 015502). In our tests it is 0.7 eV too wide in TiO₂, whose shell is empty, and in LiCoO₂, whose cobalt has no moment, it is 6.5 eV where HSE06 gives 4.2.", "With r²SCAN, VASP also relaxed the states that are stable or nearly so in a larger supercell, of 130 atoms whose images lie 12.4 Å apart, and corrected them likewise. That changed their energies by −0.10 eV at +2. DD-RSH-CAM wasn't run in that cell, and its energies at those charges are given the same changes.", "As the Fermi level rises through the gap, the defect's charge goes from +2 to +1, then 0. (+2/+1) is shallow: no deeper state of its electron was found, and a hydrogen-like model with a calculated band mass of 0.9 free-electron masses binds it by under 0.01 eV. (+1/0) is shallow: no deeper state of its electron was found, and a hydrogen-like model with a calculated band mass of 0.9 free-electron masses binds it by under 0.01 eV. No negative state was found to be stable in the gap.", "Counting from the valence-band top, the study from r²SCAN's energies, in HSE06's gap of 3.3 eV, has (+2/+1) shallow, under 0.01 eV from the conduction-band bottom by a hydrogen-like model; (+1/0) shallow, under 0.01 eV from the conduction-band bottom by a hydrogen-like model.", "At a charge of +2, its 2 nearest Ti (at first 1.95 Å away) move about 0.2 Å outwards.", "In DD-RSH-CAM some of the charge is in a band at a charge of +1, so that state is left out.", "The defect's own relaxation in DD-RSH-CAM gained 0.04 eV at +2.", "No run was made at a negative charge, since the search stops where PBEsol shows no level of the defect's own for more electrons, so such a state isn't ruled out.", "These further numbers aren't settled. A state at a charge of +1 isn't counted, since some of the charge is in a band. If it is counted, then by DD-RSH-CAM's own states, at +2 and +1, (+2/+1) lies 0.08 eV inside the conduction band. The energy of so spread an electron depends on the cell. At its one k-point, the perfect crystal's lowest empty level lies 0.36 eV above the conduction-band bottom, and the electron gains up to 0.36 eV by exchange with itself."]}, "run_times": {"this_property": ["Our DFT code, r²SCAN DFPT permittivity and Born charges with their ground state (5 atoms, 256 k-points, 256-point k-mesh for the density and further k-points of its own for the field's response): 14 s on 4 vCPUs (Intel Xeon Platinum 8259CL).", "Our DFT code, RPA@r²SCAN dielectric matrix at one q-point with its ground state (5 atoms, 2×2×2 k-mesh, 535 empty bands, 150 eV screening cutoff): 4 s on 4 vCPUs (AMD EPYC).", "Our DFT code, DD-RSH-CAM single point (5 atoms, 128 k-points): 7 s on 16 vCPUs (AMD EPYC).", "Our DFT code, r²SCAN single point (5 atoms, 128 k-points): 6 s on 4 vCPUs (Intel Xeon Platinum 8259CL).", "Our DFT code, HSE06 single point (5 atoms, 128 k-points): 5 s on 16 vCPUs (AMD EPYC).", "Our DFT code, r²SCAN single point with band energies (5 atoms, 500 k-points, bands at 4 k-points): 4 s on 4 vCPUs (AMD EPYC).", "Our DFT code, r²SCAN DFPT Γ-point phonons, permittivity and Born charges with their ground state (5 atoms, 256 k-points, 256-point k-mesh for the density and further k-points of its own for the field's response): 16 s on 4 vCPUs (Intel Xeon 6975P-C).", "pydefect, finite-size charge corrections, 8 runs: 1 to 3 s each on 4 vCPUs, summing to 16 s.", "Its runs, timed or not, include those on the perfect crystal, and the semilocal search for the defect's structures."]}}